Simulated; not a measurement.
{"formula": "BaPtZn3", "space_group": "Imma", "property": "core-level shift in X-ray photoemission", "of": {"line": "Ba 3d", "reference": "barium, in space group 229"}, "method": {"name": "r²SCAN without spin–orbit coupling, with a core electron lifted to the Fermi level on one atom in a supercell of 40 atoms, and the valence electrons relaxed (ΔSCF). Our own script subtracts the reference crystal's result", "program": "VASP 6.6.1", "known_error": "In our tests on 43 lines of metals it missed the measured shifts by 0.3 eV on average, and Pd's and Pt's in intermetallics were about 0.6 too high."}, "notes": ["A positive shift is a higher binding energy than the reference's. The initial-state part is from the level's depth in the ground state, and the screening part is positive where the hole is screened less well than in the reference. Satellites, vibrations and surfaces are left out.", "The level's depth is from the crystal's own cell, and the screening part from two runs of the supercell with the same settings, with the hole and without. There the hole's atom is a species of its own, and the others may have softer PAW files.", "The reference was calculated at its measured structure."], "values": {"binding_energy_from_the_fermi_level_eV": 780.13, "binding_energy_shift_eV": -0.37, "initial_state_part_eV": -0.59, "screening_part_eV": 0.22, "counted_from": "the Fermi level", "reference_counted_from": "the Fermi level"}, "structure": {"cell": {"a": 6.462, "b": 9.587, "c": 7.261}, "sites": [["Ba", "4e", 0, 0.25, 0.4098], ["Pt", "4a", 0, 0, 0], ["Zn", "4e", 0, 0.25, 0.9124], ["Zn", "8g", 0.25, 0.5513, 0.25]], "relaxed_in": "r²SCAN", "starting_structure": "a calculated one from the Open Quantum Materials Database"}, "ground_state": {"method": "r²SCAN", "program": "our DFT code", "energy_above_hull_meV_per_atom": 0, "magnetic_order": "none"}, "run_times": {"this_property": ["VASP, r²SCAN ground state with its core levels, 2 runs: 29 s (1 atom, 15×15×15 k-mesh) and 3.6 min (10 atoms, 384 k-points) on 16 vCPUs (Intel Xeon).", "VASP, r²SCAN ΔSCF core-level binding energy from a ground state and a core-hole run, 2 runs: 5.8 min (27 atoms, 3×3×3 k-mesh) and 19 min (40 atoms, 32 k-points) on 16 vCPUs (AMD EPYC).", "Together these used 7.7 vCPU-hours.", "Its runs, timed or not, include those on its reference."]}}